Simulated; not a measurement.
{"formula": "Tm6UO12", "space_group": "R-3", "property": "band gap", "method": {"name": "HSE06, without phonons or spin–orbit coupling, but for the values that name the coupling", "program": "our DFT code", "known_error": "In our three tests on gaps that end in an empty f level, HSE06 without spin–orbit coupling lay 0 to 1.1 eV above the measured optical gap."}, "notes": ["HSE06's band edges were sought on its k-mesh, at points where the ground state's bands lie at or near their edges, and where its own levels pointed to a narrower gap. So a place that symmetry doesn't fix is usually taken from those bands, and is only rough.", "Real 4f levels can lie within the gap, and absorb light below it.", "Coordinates of k are in the reciprocal axes of the conventional cell.", "The remaining notes are on the crystal's structure and ground state.", "Tm is calculated as trivalent, with its 4f electrons held in the core, so their moment and levels are left out. Its PAW file is pslibrary's, regenerated with an added f projector that was set by agreement with VASP.", "Tm's empty 4f level may really lie below the conduction band, and narrow the gap.", "The ground state's values with spin–orbit coupling are our DFT code's without it, plus the changes that VASP finds in r²SCAN, since our DFT code can't add it with our PAW files that hold 4f electrons in the core."], "caution": "The crystal's structure or ground state is in some doubt; see the notes after the results.", "values": {"band_gap_eV": 3.72, "gap_type": "indirect", "valence_top_at": "near k = (0.55, 0.27, 0.08)", "conduction_bottom_at": "zone-boundary point k = (0, 1, 0.5)", "least_direct_gap_eV": 3.77, "least_direct_gap_at": "near k = (0.55, 0.27, 0.08)", "band_gap_with_spin_orbit_eV": 3.54, "least_direct_gap_with_spin_orbit_eV": 3.6}, "structure": {"cell": {"a": 9.787, "c": 9.18}, "sites": [["Tm", "18f", 0.0356, 0.2499, 0.6403], ["U", "3a", 0, 0, 0], ["O", "18f", 0.029, 0.2187, 0.3964], ["O", "18f", 0.0331, 0.1976, 0.8851]], "relaxed_in": "r²SCAN", "starting_structure": "a calculated one from the Open Quantum Materials Database"}, "ground_state": {"method": "r²SCAN", "program": "our DFT code", "energy_above_hull_meV_per_atom": 0, "band_gap_eV": 2.13, "band_gap_with_spin_orbit_eV": 1.95, "magnetic_order_without_4f_moments": "none"}, "notes_on_the_results": {"notes": ["The gap with spin–orbit coupling is HSE06's, less the 0.18 eV that the coupling takes from the gap in VASP's r²SCAN on this structure. That is only an estimate, and may be too wide, since VASP's band edges weren't searched for. The least direct gap with it is estimated in the same way. The coupling can't be added in our DFT code, since our PAW files with 4f electrons in the core are only scalar-relativistic.", "The remaining notes are on the crystal's structure and ground state.", "The ground state's band edges weren't searched for again with spin–orbit coupling, so its gap with that may be too wide."]}, "run_times": {"this_property": ["Our DFT code, HSE06 single point with band energies (19 atoms, 54 k-points, bands at 3 k-points): 2.9 min on 16 vCPUs (AMD EPYC)."]}}